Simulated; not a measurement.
{"formula": "Sr2Ga", "space_group": "Cmcm", "property": "plasma frequency and Fermi velocity", "method": {"name": "r²SCAN", "program": "The DFT code and BoltzTraP2 26.3.1", "known_error": "In our tests on 28 metals, its plasma frequencies missed the measured ones by 13% in the median and were mostly too high, most of all in the magnets Fe and FeSn, at 1.7 and 2.6 times the measured."}, "notes": ["BoltzTraP2 interpolated the bands from 888 irreducible k-points. The sums over the Fermi surface are at 300 K, without spin–orbit coupling, averaged over magnetic domains. The plasma frequency is Drude's, unscreened. All electrons are taken to have one mean free path λ, which isn't calculated. Correlations that make electrons heavier are left out.", "These are the figures of the magnetic order that is given, and can change much with that order."], "caution": "The crystal's structure or ground state is in some doubt; see the notes after the results.", "values": {"plasma_frequency_eV": 1.92, "rms_fermi_velocity_1e5_m_per_s": 2.6, "resistivity_times_mean_free_path_1e-16_ohm_m2": 37.0, "lowest_plasma_frequency_eV": 1.63, "highest_plasma_frequency_eV": 2.1, "resistivity_times_mean_free_path_along_best_axis_1e-16_ohm_m2": 31.5, "resistivity_times_mean_free_path_along_worst_axis_1e-16_ohm_m2": 49.8}, "structure": {"cell": {"a": 4.859, "b": 21.89, "c": 4.466}, "sites": [["Sr", "4c", 0, 0.0737, 0.25], ["Sr", "4c", 0, 0.3109, 0.25], ["Ga", "4c", 0, 0.469, 0.25]], "relaxed_in": "r²SCAN", "starting_structure": "a calculated one from the Alexandria database"}, "ground_state": {"method": "r²SCAN", "program": "dft", "energy_above_hull_meV_per_atom": null, "magnetic_order": "antiferromagnetic"}, "notes_on_the_results": {"notes": ["The plasma frequency is 2.10 eV along c, 2.00 along b and 1.63 along a, with a root mean square of 1.92. On their own k-mesh, these sums have 0.82 states per eV and atom at the Fermi level.", "The resistivity times λ is 31.5 × 10⁻¹⁶ Ω m² along c, 34.0 along b and 49.8 along a, with a harmonic mean of 37.0.", "The remaining notes are on the crystal's structure and ground state.", "Each spin is spread over several atoms or lies between them. The spin density's absolute value adds up to 0.76 μB per formula unit, and the moments within atomic spheres, without their signs, to 0.01. The state that counts as parallel spins has a net moment of 0.20 μB per formula unit, though part of that state's own spin density is opposed, so that its absolute value adds up to 0.68. DFT often gives a metal weak moments that the real one lacks, so this one's may not be real.", "In its magnetic order, a distortion shifts atoms by up to 0.01 Å, which is averaged out in the structure that is given."]}, "run_times": {"this_property": ["r²SCAN single point with band energies, 2 runs (12 atoms, 216 k-points, spin-polarised): 4.8 min (bands at 52 k-points) and 7.2 min (bands at 126 k-points) on 4 vCPUs (Intel Xeon).", "r²SCAN single point with band energies, 5 runs (12 atoms, 216 k-points, spin-polarised): from 94 s (bands at 320 k-points) to 2.5 min (bands at 888 k-points) on 16 vCPUs (Intel Xeon), summing to 10 min.", "BoltzTraP2, band interpolation and Boltzmann transport, 4 runs (12 atoms, 18 bands): from 3 s (52 irreducible k-points) to 15 s (888 irreducible k-points) on 4 vCPUs (AMD EPYC), summing to 26 s.", "Together these used 3.6 vCPU-hours."]}}